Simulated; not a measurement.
{"formula": "Bi2FeTiO6", "space_group": "P1", "property": "phonon spectrum", "method": {"name": "harmonic phonons by finite displacements in r²SCAN+U", "program": "The DFT code for the forces and phonopy 4.13 for the interpolation, with our own scripts for the force constants and sums", "known_error": "In our tests of r²SCAN on magnetic insulators, mostly with a U, the highest optical frequency at Γ, without any longitudinal shift, was typically 1% from the measured one and at worst 35% (17 crystals), and the entropy, which lacks the spins' part, up to 22% too low (4)."}, "notes": ["The force constants are from frozen waves at 8 distinct wavevectors, on a superlattice that is at least 11 Å across.", "The LO–TO splitting is from Born charges and ε∞ found by perturbation theory with PBEsol+U, on the crystal as relaxed in PBEsol+U, with a U of 3.5 eV on Fe, so the longitudinal modes and the highest frequency are less sure than the rest.", "The optical frequencies at Γ are without the shift of the longitudinal modes.", "The sums over the modes are given whether or not the crystal survives to each temperature, and leave out anharmonicity, thermal expansion and the spins' part.", "An instability between the calculated wavevectors could be missed, as could a weak one to a uniform strain.", "The Debye temperature is that of a Debye spectrum with the same mean frequency, and can lie far from the usual one, which rests on the sound waves.", "Wavevectors q are in the reciprocal axes of the conventional cell.", "The vibrations are calculated without spin–orbit coupling, which can shift them with such heavy atoms.", "The remaining notes are on the crystal's structure and ground state.", "In our tests on oxides, the gap in r²SCAN with a U missed measured ones by 0.5 eV on average, and was about as often too wide as too narrow.", "With spin–orbit coupling a gap in r²SCAN+U is usually too narrow, so it needn't be nearer the real one than the gap without.", "r²SCAN+U can choose the wrong magnetic order, or give one to a crystal that really has none.", "With a U, an order of the d orbitals can distort a crystal far more than it really does."], "caution": "Some of these results are doubtful; see the notes after them.", "structure": {"cell": {"a": 5.575, "b": 5.648, "c": 5.658, "alpha": 92.71, "beta": 118.37, "gamma": 118.22}, "sites": [["Bi", "1a", 0, 0, 0], ["Bi", "1a", 0.0176, 0.5134, 0.508], ["Fe", "1a", 0.4565, 0.2314, 0.674], ["Ti", "1a", 0.4457, 0.7281, 0.164], ["O", "1a", 0.3072, 0.3964, 0.8501], ["O", "1a", 0.3477, 0.4745, 0.3561], ["O", "1a", 0.47, 0.0343, 0.3543], ["O", "1a", 0.4699, 0.9193, 0.8536], ["O", "1a", 0.901, 0.8903, 0.3372], ["O", "1a", 0.9512, 0.5729, 0.8694]], "relaxed_in": "r²SCAN+U (U = 2.5 eV on Fe and 1.4 eV on Ti)", "starting_structure": "a calculated one from the Materials Project"}, "values": {"has_imaginary_modes": false, "highest_frequency_cm-1": 687, "optical_frequencies_at_gamma_cm-1": [76, 84, 99, 125, 147, 158, 197, 218, 228, 239, 250, 268, 282, 288, 313, 330, 350, 376, 387, 394, 447, 455, 473, 508, 517, 545, 682], "highest_longitudinal_frequency_at_gamma_cm-1": 687, "frequencies_at_zone_boundary_cm-1": {"q = (0, 1/2, 0)": [43, 56, 63, 71, 77, 88, 149, 172, 176, 192, 199, 230, 243, 252, 264, 278, 318, 321, 331, 355, 393, 405, 423, 457, 462, 484, 503, 550, 649, 669], "q = (1/2, 1/2, 1/2)": [43, 57, 64, 69, 78, 107, 139, 155, 168, 178, 212, 224, 240, 254, 269, 273, 315, 320, 333, 381, 395, 406, 443, 459, 487, 496, 526, 541, 617, 658], "q = (1/2, 1/2, 0)": [43, 52, 71, 73, 78, 88, 133, 170, 180, 182, 204, 233, 244, 249, 262, 283, 308, 329, 343, 363, 378, 406, 428, 444, 462, 500, 526, 541, 638, 671], "q = (1/2, 0, 1/2)": [45, 56, 64, 72, 76, 88, 142, 164, 169, 190, 208, 222, 235, 251, 263, 288, 308, 327, 330, 365, 390, 404, 420, 424, 471, 497, 521, 551, 645, 674], "q = (1/2, 0, 0)": [50, 58, 65, 76, 85, 118, 120, 154, 170, 175, 206, 216, 239, 244, 262, 281, 294, 318, 347, 370, 389, 411, 435, 464, 486, 496, 512, 551, 609, 667], "q = (0, 1/2, 1/2)": [50, 55, 63, 73, 87, 110, 132, 158, 161, 178, 204, 209, 236, 247, 265, 279, 304, 315, 347, 379, 388, 401, 439, 467, 472, 503, 509, 545, 626, 663], "q = (0, 0, 1/2)": [51, 56, 64, 66, 79, 102, 160, 172, 181, 195, 209, 233, 236, 253, 261, 283, 292, 296, 348, 356, 396, 411, 437, 462, 470, 506, 514, 534, 610, 681]}, "dispersion_cm-1": {"(ζ, 0, 0)": {"ζ = 0": [0, 0, 0, 76, 88, 100, 128, 158, 170, 209, 222, 238, 249, 258, 269, 288, 308, 315, 338, 355, 386, 394, 439, 453, 455, 474, 511, 544, 617, 683], "ζ = 1/4*": [38, 44, 65, 76, 85, 96, 122, 156, 177, 196, 212, 231, 240, 250, 262, 288, 297, 318, 339, 363, 377, 404, 427, 464, 472, 489, 510, 548, 614, 679], "ζ = 1/2": [50, 58, 65, 76, 85, 118, 120, 154, 170, 175, 206, 216, 239, 244, 262, 281, 294, 318, 347, 370, 389, 411, 435, 464, 486, 496, 512, 551, 609, 667]}, "(0, ζ, 0)": {"ζ = 0": [0, 0, 0, 80, 86, 99, 130, 157, 178, 198, 228, 237, 250, 256, 270, 286, 292, 326, 349, 351, 387, 392, 417, 453, 466, 474, 510, 545, 630, 682], "ζ = 1/4*": [25, 35, 64, 79, 82, 94, 136, 161, 177, 195, 213, 232, 241, 256, 272, 281, 296, 322, 345, 355, 386, 397, 423, 446, 461, 494, 503, 550, 636, 680], "ζ = 1/2": [43, 56, 63, 71, 77, 88, 149, 172, 176, 192, 199, 230, 243, 252, 264, 278, 318, 321, 331, 355, 393, 405, 423, 457, 462, 484, 503, 550, 649, 669]}, "(0, 0, ζ)": {"ζ = 0": [0, 0, 0, 78, 84, 100, 126, 147, 163, 218, 222, 236, 240, 254, 279, 286, 305, 315, 330, 354, 387, 394, 443, 452, 467, 507, 516, 525, 577, 687], "ζ = 1/4*": [31, 38, 65, 75, 82, 99, 135, 164, 166, 210, 212, 236, 244, 249, 268, 290, 297, 303, 336, 359, 381, 413, 443, 454, 467, 507, 516, 529, 592, 686], "ζ = 1/2": [51, 56, 64, 66, 79, 102, 160, 172, 181, 195, 209, 233, 236, 253, 261, 283, 292, 296, 348, 356, 396, 411, 437, 462, 470, 506, 514, 534, 610, 681]}}, "density_of_states": {"bin_width_cm-1": 40, "percent_of_modes": [1, 12, 6, 5, 9, 9, 8, 7, 6, 6, 6, 6, 5, 5, 0, 3, 3, 1]}, "mean_frequency_cm-1": 296, "mean_frequency_by_element_cm-1": {"Bi": 95, "Fe": 199, "Ti": 312, "O": 377}, "debye_temperature_of_the_mean_frequency_K": 568, "widest_gap_cm-1": 15, "branch_groups": [{"branches": 28, "range_cm-1": [0, 562], "kinetic_energy_percent": {"O": 58, "Bi": 21, "Fe": 11, "Ti": 10}}, {"branches": 1, "range_cm-1": [577, 649], "kinetic_energy_percent": {"O": 84, "Ti": 14}}, {"branches": 1, "range_cm-1": [658, 687], "kinetic_energy_percent": {"O": 96}}], "zero_point_energy_meV_per_atom": 55.1, "vibrational_free_energy_meV_per_atom": {"50 K": 55, "100 K": 52, "200 K": 39, "298 K": 18, "600 K": -85, "1000 K": -278}, "vibrational_entropy_J_per_K_mol_atoms": {"50 K": 2.8, "100 K": 7.5, "200 K": 16.8, "298 K": 24.3, "600 K": 39.9, "1000 K": 52.2}, "isochoric_heat_capacity_J_per_K_mol_atoms": {"50 K": 4.5, "100 K": 9.7, "200 K": 17.0, "298 K": 20.5, "600 K": 23.6, "1000 K": 24.4}, "isochoric_specific_heat_at_298_K_J_per_g_K": 0.331, "mean_on_site_force_constant_N_per_m": {"Bi": 177, "Fe": 152, "Ti": 334, "O": 154}, "rms_displacement_along_one_axis_at_298_K_Å": null, "rms_displacement_along_one_axis_at_0_K_Å": null, "rms_displacement_by_axis_at_298_K_Å": null}, "ground_state": {"method": "r²SCAN+U", "program": "dft", "energy_above_hull_meV_per_atom": 39, "magnetic_order": "antiferromagnetic"}, "notes_on_the_results": {"notes": ["No mode is imaginary at the wavevectors that were calculated. Between them the interpolation dips to 8i cm⁻¹ in a few modes, which is probably its own error. Calculated directly at q = (1/8, −1/8, 1/8), where it gave 4i, the lowest mode is 19 cm⁻¹.", "The zone's boundary is listed only where a wave doubles the cell. The softest mode there has 63% of its kinetic energy on Bi and 24% on O. O moves furthest.", "The displacements are unsettled and may be far off, and the sums at 50 to 200 K are less sure than the rest, since they rest on the longest waves, which the interpolation makes too soft.", "The forces are those of its calculated antiferromagnetic order at 0 K.", "Its d or f orbitals are ordered, and how its modes split depends on which of their states the search found.", "The dispersion's lines are in the reciprocal axes of the conventional cell, and run from Γ up to the wave that doubles the primitive cell. A point with * is interpolated, which is least sure for the lowest branches, and can make a real mode imaginary. At ζ = 0 the longitudinal modes have their shift for that direction. Here the interpolation may well make the lowest modes too soft.", "The remaining notes are on the crystal's structure and ground state.", "The crystal's relaxation began in space group R3 with 10 atoms in the primitive cell, and didn't keep that symmetry."]}, "run_times": {"this_property": ["r²SCAN+U single point, 311 runs (spin-polarised): from 22 s (20 atoms, 96 k-points) to 6.1 min (80 atoms, 24 k-points) on 16 vCPUs, summing to 7.1 h.", "PBEsol+U single point, 4 runs (20 atoms, spin-polarised): from 11 s (24 k-points, light settings) to 31 s (36 k-points) on 4 vCPUs, summing to 78 s.", "PBEsol+U single point (20 atoms, 150 k-points, spin-polarised): 32 s on 16 vCPUs (AMD EPYC).", "PBEsol+U search for the lowest filling of the orbitals, 2 runs (20 atoms, 12 k-points, spin-polarised, light settings): 13 to 40 s each on 4 vCPUs.", "PBEsol+U relaxation (20 atoms, 36 k-points, spin-polarised, 7 steps): 20 s on 16 vCPUs (AMD EPYC).", "PBEsol+U single point with band energies, 2 runs (20 atoms, 150 k-points, spin-polarised): 42 s (bands at 74 k-points) and 51 s (bands at 146 k-points) on 16 vCPUs (AMD EPYC).", "PBEsol+U DFPT permittivity and Born charges with their ground state (20 atoms, 64 k-points, 672-point k-mesh for the field's response in a reduced basis, spin-polarised): 13 min on 32 vCPUs (Intel Xeon).", "phonopy, phonon spectrum and thermal properties from given force constants (10 atoms): 7 s on 4 vCPUs (AMD EPYC).", "phonopy, phonon density of states from given force constants (10 atoms): 3 s on 4 vCPUs (AMD EPYC).", "phonopy, phonon dispersion from given force constants (10 atoms): 2 s on 4 vCPUs (AMD EPYC).", "Together these used 121 vCPU-hours."]}}